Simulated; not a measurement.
{"formula": "V3Te2", "space_group": "I4/mmm", "property": "phonon spectrum", "method": {"name": "harmonic phonons by finite displacements in r²SCAN+rVV10", "program": "The DFT code for the forces and phonopy 4.13 for the interpolation, with our own scripts for the force constants and sums", "known_error": "In our tests on crystals that r²SCAN makes magnetic metals, the highest optical frequency at Γ, without any longitudinal shift, was typically 4% from the measured one and at worst 19% (12 crystals), but it gave a stable ferromagnet (hcp Co) a large imaginary mode in two programs."}, "notes": ["The force constants are from frozen waves at 6 distinct wavevectors, on a superlattice that is at least 9 Å across. One 10.5 Å across wasn't run, since it might have passed our limits on one calculation's memory, time or number of runs. The softest waves were calculated again with more k-points.", "In its magnetic state the force constants repeat in a cell 2 times the primitive one, in which modes are counted.", "The electrons are smeared by 0.15 eV, which weakens any anomaly that comes from the Fermi surface.", "The modes are counted in a larger cell than the crystal's primitive one, and each wave holds several of the crystal's own. So Γ, the zone's boundary and a wave that doubles the cell are here the larger cell's, and no frequency counts as the crystal's value at one of those.", "The sums over the modes are given whether or not the crystal survives to each temperature, and leave out anharmonicity, thermal expansion, the electrons' part and the spins' part.", "The forces are those of its calculated ferrimagnetic order at 0 K.", "The k-points can move a metal's low modes far: in our tests a denser mesh raised one by half in one metal, and made a large imaginary one real in another.", "The spectrum is that of this magnetic state, and weak moments that the real metal lacks could hide an instability.", "An instability that the Fermi surface causes between the calculated wavevectors could be missed, as could a weak one to a uniform strain.", "The Debye temperature is that of a Debye spectrum with the same mean frequency, and can lie far from the usual one, which rests on the sound waves.", "Wavevectors q are in the reciprocal axes of the conventional cell.", "The values leave out spin–orbit coupling.", "The remaining notes are on the crystal's structure and ground state.", "r²SCAN+rVV10 can give a metal moments that are too large, or that the real one lacks, and can choose the wrong order."], "caution": "Some of these results are doubtful; see the notes after them.", "values": {"has_imaginary_modes": false, "highest_frequency_cm-1": 300, "dispersion_in_the_larger_cell_cm-1": {"(ζ, 0, 0)": {"ζ = 0": [0, 0, 0, 48, 49, 104, 106, 108, 111, 114, 119, 123, 136, 137, 181, 183, 202, 203, 204, 204, 205, 217, 219, 223, 224, 224, 227, 233, 290, 295], "ζ = 1/2*": [80, 80, 82, 82, 86, 86, 89, 89, 113, 113, 118, 118, 138, 138, 141, 141, 174, 174, 190, 190, 194, 194, 203, 203, 218, 218, 225, 225, 300, 300], "ζ = 1": [18, 18, 38, 45, 45, 104, 106, 109, 112, 114, 116, 120, 137, 138, 181, 182, 202, 202, 203, 205, 207, 218, 219, 223, 224, 224, 227, 237, 290, 295]}, "(ζ, ζ, 0)": {"ζ = 0": [0, 0, 0, 48, 49, 104, 106, 108, 111, 114, 119, 123, 136, 137, 181, 183, 202, 203, 204, 204, 205, 217, 219, 223, 224, 224, 227, 233, 290, 295], "ζ = 1/4*": [73, 77, 82, 85, 87, 90, 91, 93, 106, 109, 114, 117, 158, 159, 169, 169, 175, 175, 197, 197, 202, 202, 216, 216, 219, 220, 224, 225, 292, 293], "ζ = 1/2": [18, 18, 38, 45, 45, 104, 106, 109, 112, 114, 116, 120, 137, 138, 181, 182, 202, 202, 203, 205, 207, 218, 219, 223, 224, 224, 227, 237, 290, 295]}, "(0, 0, ζ)": {"ζ = 0": [0, 0, 0, 48, 49, 104, 106, 108, 111, 114, 119, 123, 136, 137, 181, 183, 202, 203, 204, 204, 205, 217, 219, 223, 224, 224, 227, 233, 290, 295], "ζ = 1/2*": [12, 12, 26, 47, 47, 104, 107, 107, 113, 113, 119, 120, 136, 137, 181, 183, 202, 203, 204, 205, 206, 218, 219, 223, 224, 224, 227, 235, 290, 295], "ζ = 1": [18, 18, 38, 45, 45, 104, 106, 109, 112, 114, 116, 120, 137, 138, 181, 182, 202, 202, 203, 205, 207, 218, 219, 223, 224, 224, 227, 237, 290, 295]}}, "density_of_states": {"bin_width_cm-1": 20, "percent_of_modes": [0, 1, 4, 9, 9, 11, 8, 6, 8, 10, 20, 8, 0, 0, 7, 0]}, "mean_frequency_cm-1": 160, "mean_frequency_by_element_cm-1": {"V": 192, "Te": 112}, "debye_temperature_of_the_mean_frequency_K": 306, "widest_gap_cm-1": 53, "branch_groups": [{"branches": 28, "range_cm-1": [0, 237], "kinetic_energy_percent": {"V": 58, "Te": 42}}, {"branches": 2, "range_cm-1": [290, 300], "kinetic_energy_percent": {"V": 93}}], "zero_point_energy_meV_per_atom": 29.7, "vibrational_free_energy_meV_per_atom": {"50 K": 29, "100 K": 25, "200 K": 5, "298 K": -26, "600 K": -164, "1000 K": -407}, "vibrational_entropy_J_per_K_mol_atoms": {"50 K": 3.8, "100 K": 12.0, "200 K": 25.6, "298 K": 34.7, "600 K": 51.7, "1000 K": 64.3}, "isochoric_heat_capacity_J_per_K_mol_atoms": {"50 K": 7.6, "100 K": 16.3, "200 K": 22.1, "298 K": 23.6, "600 K": 24.6, "1000 K": 24.8}, "isochoric_specific_heat_at_298_K_J_per_g_K": 0.289, "mean_on_site_force_constant_N_per_m": {"V": 120, "Te": 110}, "rms_displacement_along_one_axis_at_298_K_Å": {"V": 0.09, "Te": 0.092}, "rms_displacement_along_one_axis_at_0_K_Å": {"V": 0.045, "Te": 0.038}, "rms_displacement_by_axis_at_298_K_Å": {"V": {"c": 0.09, "perpendicular to c": 0.09}, "Te": {"c": 0.095, "perpendicular to c": 0.09}}}, "structure": {"cell": {"a": 3.329, "c": 17.889}, "sites": [["V", "2a", 0, 0, 0], ["V", "4e", 0, 0, 0.4266], ["Te", "4e", 0, 0, 0.1562]], "relaxed_in": "r²SCAN+rVV10", "starting_structure": "a calculated one from the Open Quantum Materials Database"}, "ground_state": {"method": "r²SCAN+rVV10", "program": "dft", "energy_above_hull_meV_per_atom": 247, "magnetic_order": "ferrimagnetic"}, "notes_on_the_results": {"notes": ["At Γ the optical modes are at 48, 49, 104, 106, 109, 111, 114, 119, 123, 136, 137, 181, 183, 202, 203, 204, 204, 205, 217, 219, 223, 224, 224, 227, 233, 290 and 295 cm⁻¹.", "On the zone's boundary, where a wave doubles the cell, the lowest mode at each point is 18 cm⁻¹ at q = (0, 0, 1), 74 cm⁻¹ at q = (1/4, 1/4, 0), 75 cm⁻¹ at q = (1/4, 1/4, 1/2), 77 cm⁻¹ at q = (1/4, 1/4, 1) and 80 cm⁻¹ at q = (1/2, 0, 1/2). The softest has 62% of its kinetic energy on Te and 38% on V, and moves the atoms mostly perpendicular to c.", "The displacements are rough, since they rest on long waves that slide layers, chains or molecules past one another.", "The dispersion's lines are in the reciprocal axes of the conventional cell, and run from Γ up to the wave that doubles the cell in which modes are counted, so each point also has the modes that are folded onto it. A point with * is interpolated, which is least sure for the lowest branches, and can make a real mode imaginary. On a superlattice under 10 Å across, a low mode with * can be off by half or more, as one was in our test of HfVGe. The moments make some equivalent directions unlike. Each line is only one of those, and its indices don't say which."]}, "run_times": {"this_property": ["r²SCAN+rVV10 single point, 45 runs (spin-polarised): from 34 s (10 atoms, 512 k-points) to 14 min (20 atoms, 256 k-points) on 16 vCPUs (Intel Xeon), summing to 4.4 h.", "r²SCAN+rVV10 single point, 5 runs (20 atoms, 640 k-points, spin-polarised): 5.8 to 9.0 min each on 32 vCPUs (Intel Xeon), summing to 39 min.", "phonopy, phonon spectrum and thermal properties from given force constants (10 atoms): 2 s on 4 vCPUs (AMD EPYC).", "phonopy, phonon density of states from given force constants (10 atoms): 2 s on 4 vCPUs (AMD EPYC).", "phonopy, phonon dispersion from given force constants (10 atoms): 2 s on 4 vCPUs (AMD EPYC).", "Together these used 91 vCPU-hours."]}}